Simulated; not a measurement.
{"formula": "SrTiN2", "space_group": "P4/nmm", "property": "point defect", "of": {"defect": "Li on Sr's site"}, "method": {"name": "r²SCAN supercell at one k-point, searched from several starting structures in PBEsol, corrected for its size, and set against HSE06's band edges", "program": "VASP 6.6.1, with our DFT code for the band edges and the permittivity, and pydefect 0.10.1 for the correction", "known_error": "Twenty-four acceptors' levels were 0.26 eV from measured ones on average, and mostly too deep; formation energies were 0.5 eV off for Schottky and Frenkel pairs, nearly all in halides, and a like calculation of neutral oxygen vacancies was 0.8 eV off."}, "notes": ["Charges from +1 to −1 were calculated, in a supercell of 64 atoms whose images lie 10.9 Å apart. There, at one mean-value k-point, away from Γ, VASP relaxed ten defect structures with PBEsol, and then, with r²SCAN, the best at each charge that the defect held. A relaxation stops, often at its first step in the second functional, once it is predicted to gain under 4 meV more in the first or 8 meV in the second, and that gain is counted. One that runs out of steps may have up to 50 meV left. The size correction (after Kumagai and Oba) uses a static permittivity of 19 to 28 by axis.", "N₂ is taken as no richer than at 1000 K and 1 bar, and all else is at 0 K.", "Only the nearest neighbours are listed, so longer bonds may be left out.", "The remaining notes are on the crystal's structure and ground state.", "The gap in r²SCAN is typically 20 to 30% too narrow, by our tests."], "caution": "Some of these results are doubtful; see the notes after them.", "values": {"host_band_gap_eV": 1.96, "stable_charges": [0, -1], "transition_levels": [{"charges": "0/-1", "above_valence_band_eV": 0.01, "below_conduction_band_eV": 1.94, "kind": "shallow acceptor"}], "formation_energy_with_fermi_level_at_valence_band_top_eV": {"0": 2.85, "-1": 2.87}, "formation_energy_with_fermi_level_in_mid_gap_eV": 1.89, "growth_for_these_energies": {"favours_the_defect": "most", "chemical_potentials_from_elements_at_0_K_eV": {"Li": -0.57, "Sr": -1.31}, "in_equilibrium_with": ["N₂ gas at 1000 K and 1 bar", "solid LiTi₃N₄ from our own calculations", "solid Li₂TiN₂ from our own calculations"]}}, "structure": {"origin_choice": 2, "cell": {"a": 3.879, "c": 7.706}, "sites": [["Sr", "2c", 0.25, 0.25, 0.3382], ["Ti", "2c", 0.25, 0.25, 0.9133], ["N", "2a", 0.75, 0.25, 0], ["N", "2c", 0.25, 0.25, 0.6765]], "relaxed_in": "r²SCAN", "starting_structure": "a calculated one from the Materials Project"}, "ground_state": {"method": "r²SCAN", "program": "our DFT code", "energy_above_hull_meV_per_atom": 0, "magnetic_order": "none"}, "notes_on_the_results": {"notes": ["Aligned by the mean electrostatic potential, HSE06's valence-band top lies 0.46 eV below r²SCAN's, and its conduction-band bottom 0.32 eV above r²SCAN's, whose gap is 1.17 eV with the supercell's settings. Unless it is said below, a deep level stays put while those edges move, so its depth changes by that edge's shift.", "The level (0/−1) is shallow: no deeper state of its hole was found by a search that began in PBEsol, and a hydrogen-like model with a calculated band mass of 0.62 free-electron masses binds it by roughly 0.014 eV.", "At a charge of −1, it has 3 N at 2.31 to 2.38 Å, where Sr had 5 N at 2.61 to 2.75 Å (of which 2 N are now 3.30 to 3.34 Å away), and lies 0.6 Å off the site.", "With the Fermi level at the valence-band top, the formation energy is 3.84 eV at a charge of +1. By these runs that charge is never stable, and in a larger cell the defect may not keep it."]}, "run_times": {"this_property": ["Our DFT code, r²SCAN single point (8 atoms, 72 k-points): 4 s on 4 vCPUs (AMD EPYC).", "Our DFT code, HSE06 single point with band energies (8 atoms, 128 k-points, bands at 4 k-points): 36 s on 16 vCPUs (Intel Xeon).", "Our DFT code, r²SCAN single point with band energies (8 atoms, 216 k-points, bands at 4 k-points): 6 s on 4 vCPUs (Intel Xeon 6975P-C).", "Our DFT code, r²SCAN DFPT Γ-point phonons, permittivity and Born charges with their ground state (8 atoms, 192 k-points, further k-points of its own for the field's response): 53 s on 4 vCPUs (Intel Xeon 6975P-C).", "pydefect, finite-size charge corrections, 9 runs: 2 to 3 s each on 4 vCPUs, summing to 19 s.", "Its runs, timed or not, include those on the perfect crystal, and any on an element, but not those behind its hull of competing phases."]}}